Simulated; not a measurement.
{"material": "amorphous SiO₂/largely crystalline HfO₂ with an oxide layer of 75% Yb and 25% Ba", "family": "dipole layers between amorphous silica and largely crystalline hafnia", "design": {"dopant": "Ba", "codopant": "Yb", "share": 75}, "added_cations_1e14_per_cm2": {"Ba": 1.81, "Yb": 5.44}, "method": "Learned potentials made this structure. NEP89 quenched the two films, and PET-MAD relaxed them, and then, with every mass set to 25 u, melted the middle of the stack at 5000 K, held it at 3200 K for 4.5 ps, cooled it to 1400 K in 9 ps and then to 100 K, and relaxed it. r²SCAN in VASP at 420 eV (PAW, Γ point, dipole correction) then relaxed it for up to 12 steps, towards 0.12 eV/Å. Atoms tagged 0 stayed where the potentials put them, and those tagged 2 moved as one body. A threshold shift is the vacuum step of a blank, which is the same stack with a layer of HfO₂, less this stack's. The learned potential is poor for open 4f shells, so it melted Lu in place of Yb, and only the DFT relaxation tells the two apart. There Yb is trivalent, with its 4f electrons held in the core, so their levels are left out of the gap. Our DFT code has no PAW file of Eu, Gd or Yb with 4f in the core, so VASP calculated these cells. The undoped ones are our DFT code's.", "check_against_measurements": "This method missed its check: for six elements, differences between mean shifts were 0.32 V off, where 0.25 was allowed and predicting no change gives 0.44. That supports a large change's direction, and not its size. The other quantities are unchecked. No measured shift was compared for Ba. No measured shift was compared for Yb.", "limits": "There is no silicon channel, gate metal or fixed charge, and the layer was put at the interface by hand. The potentials have no explicit long-range electrostatics. PET-MAD's energies favour large dipoles more than r²SCAN's do, so it probably exaggerates differences between layers. The slab's free faces can set its gap. The melt's height is fixed by an assumed volume for each oxide, which the added thickness mostly repeats.", "note": "This is one small glass. Its step scatters from glass to glass by 0.6 to 1.2 V, depending on the layer, so only the mean of many is a prediction. A state's shares are of its weight inside VASP's PAW spheres, and another division would give other shares.", "zero_of_the_shifts": "The blank only adds HfO₂ to HfO₂, which should shift nothing, yet its vacuum step lies 0.26 ± 0.05 V from that of the stack with no layer, for an unknown cause. So the zero of these shifts is unsure by about that much, and those from the blank were mostly more negative than the measured ones.", "threshold_shift_of_all_cells_V": {"mean": -0.688, "standard_error": 0.084, "cells": 128, "mean_from_the_stack_with_no_layer": -0.423}, "r2SCAN": {"vacuum_step_hafnia_less_silica_eV": -1.326, "slab_gap_eV": 4.017, "highest_filled_state_shares": {"O": 0.97, "Si": 0.02, "Hf": 0.0, "Yb": 0.01, "Ba": 0.0}, "lowest_empty_state_shares": {"O": 0.14, "Si": 0.0, "Hf": 0.77, "Yb": 0.09, "Ba": 0.0}, "threshold_shift_V": 0.224, "largest_force_left_eV_per_angstrom": 0.446, "dopants": {"Ba": {"effective_coordination_number": 5.74, "oxygen_bond_angstrom": 2.751, "share_of_its_oxygens_on_Si": 0.83, "share_of_its_oxygens_on_Hf": 0.25}, "Yb": {"effective_coordination_number": 5.15, "oxygen_bond_angstrom": 2.198, "share_of_its_oxygens_on_Si": 0.5, "share_of_its_oxygens_on_Hf": 0.62}}, "Si_O_Si_bridges": 40, "oxygens_on_one_Si": 16, "O_O_bonds": 0}, "structure_from_the_learned_potentials": {"cell_angstrom": [10.5, 10.5, 29.0], "elements": "O Si O Si O O Si Si O Si O Si O O O O Si O O O O Si Si O O O Si O O O O O Si O O O O Si O O O O Si O O Si Si Si O O O Si O O Si O O O O O O Si Si O O O O O Si Si Si Si O O O O O Hf O Hf O Hf O O O O Hf O O O Hf O O O Hf Hf O O O O O Hf O O O Hf O O O O O Hf Hf Hf Hf Hf Hf O O Hf O O O O Hf Hf O Hf O O Hf O Hf O O O O Hf Hf Hf O O O O Yb O O Yb O O O O O O O O Yb Yb Yb Ba Yb O Ba", "tags": "1100011110000011101010000110011010101000100101000000110010011111111111001212111211112212122112111112212212221221121221222122121222221111221212111111111111111111111", "positions_angstrom": [[5.247, 10.39, 12.435], [7.813, 1.224, 10.279], [5.775, 4.204, 5.432], [0.482, 7.724, 6.075], [7.397, 4.171, 7.442], [2.921, 3.776, 9.878], [3.947, 0.518, 11.631], [1.574, 8.006, 12.102], [6.602, 5.76, 13.782], [7.151, 4.893, 5.995], [1.87, 5.605, 8.31], [2.647, 4.184, 8.321], [4.549, 8.046, 6.333], [10.038, 4.964, 7.306], [7.074, 2.498, 9.543], [5.674, 6.071, 11.069], [5.772, 7.03, 9.826], [0.224, 9.252, 5.53], [7.254, 7.8, 9.744], [6.677, 8.81, 7.446], [4.25, 2.115, 11.503], [1.114, 0.074, 5.983], [10.056, 5.0, 5.675], [2.691, 8.866, 8.236], [0.391, 0.531, 7.351], [0.821, 6.604, 11.883], [3.27, 3.448, 11.441], [0.072, 7.45, 7.65], [1.223, 1.496, 5.202], [10.1, 5.772, 9.788], [0.226, 2.625, 14.108], [8.544, 4.627, 5.171], [3.209, 8.973, 9.75], [0.797, 4.043, 5.195], [1.83, 3.07, 12.121], [3.434, 2.932, 5.486], [7.078, 10.375, 9.714], [5.918, 7.465, 6.964], [4.088, 4.281, 7.585], [10.306, 6.548, 5.193], [2.97, 7.807, 12.864], [8.363, 1.619, 7.536], [0.286, 5.98, 8.331], [10.164, 4.38, 12.216], [2.669, 10.062, 6.036], [7.628, 6.836, 13.125], [9.507, 0.617, 8.159], [7.537, 9.067, 8.791], [5.611, 6.534, 8.256], [2.092, 7.518, 6.023], [8.942, 9.605, 8.263], [4.738, 3.371, 6.389], [7.924, 1.436, 11.838], [9.447, 1.129, 9.731], [7.131, 2.637, 7.926], [1.788, 3.089, 7.448], [8.615, 6.416, 11.913], [5.706, 2.26, 7.159], [6.842, 6.506, 6.027], [9.051, 1.32, 15.996], [2.622, 0.211, 12.46], [0.85, 3.811, 13.221], [6.025, 9.376, 13.484], [4.498, 8.064, 10.028], [3.999, 4.473, 12.412], [6.703, 8.132, 12.655], [3.716, 10.473, 10.123], [1.87, 8.628, 10.62], [1.712, 10.216, 16.904], [10.018, 5.794, 11.416], [1.808, 2.898, 5.811], [3.081, 8.616, 6.671], [4.514, 0.422, 17.98], [2.04, 8.984, 23.825], [9.31, 0.012, 20.106], [5.54, 8.982, 23.821], [7.429, 8.046, 19.273], [9.558, 4.407, 18.502], [8.986, 5.397, 20.147], [3.791, 2.584, 23.387], [2.17, 1.27, 17.136], [4.241, 1.817, 16.527], [0.862, 7.718, 19.212], [7.148, 10.178, 14.319], [3.793, 4.054, 21.996], [7.292, 4.052, 22.006], [1.917, 5.575, 16.024], [2.049, 6.541, 23.77], [4.254, 8.264, 18.979], [0.29, 4.057, 22.009], [7.29, 2.58, 23.392], [3.039, 6.214, 17.93], [5.584, 0.181, 20.267], [9.04, 6.54, 23.777], [2.604, 7.179, 19.695], [0.443, 1.067, 19.659], [6.178, 1.855, 15.999], [0.856, 7.151, 15.897], [2.283, 5.256, 20.145], [2.044, 3.732, 23.817], [7.294, 1.327, 21.806], [5.937, 9.347, 18.763], [3.798, 6.582, 21.811], [0.283, 1.331, 21.811], [2.511, 2.646, 19.559], [5.543, 5.171, 22.294], [0.288, 9.302, 22.012], [7.293, 6.58, 21.815], [8.53, 7.324, 14.398], [3.789, 9.302, 22.005], [9.038, 3.731, 23.825], [7.466, 0.332, 16.226], [3.726, 4.228, 19.067], [3.792, 7.833, 23.398], [4.326, 7.529, 16.844], [0.29, 7.835, 23.405], [9.04, 5.172, 22.301], [5.897, 6.406, 17.578], [5.542, 1.288, 23.757], [7.29, 7.832, 23.401], [3.789, 1.327, 21.806], [2.113, 10.483, 20.179], [7.292, 9.299, 22.007], [5.542, 6.538, 23.771], [3.728, 1.106, 19.714], [0.289, 2.584, 23.395], [3.644, 3.688, 17.121], [5.541, 10.416, 22.288], [0.292, 6.583, 21.82], [9.038, 8.983, 23.829], [2.039, 10.419, 22.294], [5.538, 3.73, 23.818], [7.102, 6.043, 19.367], [0.458, 4.372, 16.929], [3.74, 1.077, 14.843], [10.214, 2.474, 18.539], [2.038, 1.292, 23.762], [9.039, 10.42, 22.295], [6.982, 1.905, 19.691], [2.043, 5.173, 22.295], [5.16, 2.666, 19.475], [9.036, 1.289, 23.768], [1.582, 4.842, 14.203], [5.381, 5.256, 20.056], [9.572, 8.705, 18.796], [1.001, 10.266, 15.427], [8.483, 5.918, 17.676], [4.625, 6.389, 12.973], [4.916, 8.647, 14.425], [7.763, 3.512, 18.877], [6.052, 8.907, 16.799], [8.801, 8.888, 16.721], [7.268, 0.473, 18.326], [0.61, 8.915, 13.05], [3.723, 6.371, 15.368], [0.539, 10.154, 18.052], [7.498, 7.212, 16.317], [2.965, 9.674, 14.282], [0.358, 2.261, 16.205], [6.312, 2.733, 13.301], [10.192, 8.535, 14.995], [2.876, 9.104, 16.66], [0.076, 0.849, 12.164]]}, "structure_after_r2SCAN": {"cell_angstrom": [10.5, 10.5, 29.0], "elements": "O Si O Si O O Si Si O Si O Si O O O O Si O O O O Si Si O O O Si O O O O O Si O O O O Si O O O O Si O O Si Si Si O O O Si O O Si O O O O O O Si Si O O O O O Si Si Si Si O O O O O Hf O Hf O Hf O O O O Hf O O O Hf O O O Hf Hf O O O O O Hf O O O Hf O O O O O Hf Hf Hf Hf Hf Hf O O Hf O O O O Hf Hf O Hf O O Hf O Hf O O O O Hf Hf Hf O O O O Yb O O Yb O O O O O O O O Yb Yb Yb Ba Yb O Ba", "tags": "1100011110000011101010000110011010101000100101000000110010011111111111001212111211112212122112111112212212221221121221222122121222221111221212111111111111111111111", "positions_angstrom": [[5.299, 10.38, 12.31], [7.831, 1.23, 10.273], [5.775, 4.204, 5.432], [0.482, 7.724, 6.075], [7.397, 4.171, 7.442], [2.943, 3.8, 9.872], [4.027, 0.556, 11.511], [1.618, 8.021, 12.066], [6.722, 6.021, 13.93], [7.151, 4.893, 5.995], [1.87, 5.605, 8.31], [2.647, 4.184, 8.321], [4.549, 8.046, 6.333], [10.038, 4.964, 7.306], [7.08, 2.502, 9.543], [5.724, 6.13, 11.122], [5.801, 7.029, 9.829], [0.224, 9.252, 5.53], [7.286, 7.785, 9.723], [6.677, 8.81, 7.446], [4.371, 2.141, 11.398], [1.114, 0.074, 5.983], [10.056, 5.0, 5.675], [2.691, 8.866, 8.236], [0.391, 0.531, 7.351], [0.8, 6.656, 11.865], [3.376, 3.461, 11.407], [0.072, 7.45, 7.65], [1.223, 1.496, 5.202], [10.116, 5.742, 9.775], [0.368, 2.646, 14.081], [8.544, 4.627, 5.171], [3.254, 8.987, 9.723], [0.797, 4.043, 5.195], [1.964, 3.044, 12.111], [3.434, 2.932, 5.486], [7.09, 10.378, 9.718], [5.918, 7.465, 6.964], [4.088, 4.281, 7.585], [10.306, 6.548, 5.193], [3.02, 7.787, 12.815], [8.363, 1.619, 7.536], [0.286, 5.98, 8.331], [10.291, 4.345, 12.155], [2.669, 10.062, 6.036], [7.758, 6.939, 13.054], [9.507, 0.617, 8.159], [7.537, 9.067, 8.791], [5.611, 6.534, 8.256], [2.092, 7.518, 6.023], [8.942, 9.605, 8.263], [4.738, 3.371, 6.389], [7.965, 1.454, 11.828], [9.46, 1.14, 9.723], [7.131, 2.637, 7.926], [1.788, 3.089, 7.448], [8.61, 6.286, 11.856], [5.706, 2.26, 7.159], [6.842, 6.506, 6.027], [9.254, 1.216, 15.8], [2.706, 0.27, 12.354], [0.98, 3.817, 13.174], [6.14, 9.41, 13.338], [4.537, 8.076, 10.008], [4.117, 4.472, 12.384], [6.93, 8.25, 12.51], [3.784, 10.497, 10.015], [1.924, 8.653, 10.601], [1.94, 10.195, 16.811], [10.057, 5.762, 11.392], [1.808, 2.898, 5.811], [3.081, 8.616, 6.671], [4.754, 0.407, 17.778], [2.206, 9.003, 23.594], [9.482, -0.033, 19.907], [5.706, 9.001, 23.59], [7.592, 7.998, 19.044], [9.706, 4.402, 18.308], [9.178, 5.425, 19.921], [3.957, 2.603, 23.156], [2.419, 1.232, 17.129], [4.452, 1.853, 16.407], [1.103, 7.774, 19.032], [7.194, 10.272, 14.193], [3.959, 4.073, 21.765], [7.458, 4.072, 21.774], [2.076, 5.57, 15.925], [2.215, 6.56, 23.538], [4.476, 8.252, 18.792], [0.456, 4.076, 21.777], [7.456, 2.599, 23.16], [3.223, 6.228, 17.754], [5.736, 0.208, 20.051], [9.206, 6.559, 23.545], [2.825, 7.202, 19.516], [0.591, 1.04, 19.459], [6.391, 1.908, 15.915], [1.024, 7.159, 15.837], [2.453, 5.286, 19.943], [2.21, 3.751, 23.586], [7.46, 1.346, 21.574], [6.134, 9.349, 18.579], [3.965, 6.601, 21.579], [0.449, 1.35, 21.579], [2.68, 2.677, 19.397], [5.709, 5.19, 22.062], [0.454, 9.321, 21.78], [7.459, 6.599, 21.583], [8.781, 7.432, 14.225], [3.955, 9.321, 21.773], [9.204, 3.75, 23.594], [7.632, 0.322, 16.08], [3.878, 4.236, 18.887], [3.958, 7.852, 23.166], [4.523, 7.506, 16.666], [0.456, 7.854, 23.173], [9.206, 5.191, 22.069], [6.063, 6.34, 17.367], [5.708, 1.307, 23.526], [7.456, 7.851, 23.17], [3.955, 1.346, 21.574], [2.281, 10.496, 19.966], [7.458, 9.318, 21.775], [5.708, 6.557, 23.539], [3.876, 1.117, 19.477], [0.455, 2.603, 23.164], [3.785, 3.705, 16.942], [5.707, 10.435, 22.056], [0.458, 6.602, 21.588], [9.204, 9.002, 23.598], [2.205, 10.438, 22.062], [5.704, 3.749, 23.586], [7.257, 5.998, 19.117], [0.671, 4.334, 16.818], [3.974, 1.118, 14.725], [10.313, 2.431, 18.352], [2.205, 1.311, 23.53], [9.205, 10.438, 22.063], [7.119, 1.923, 19.476], [2.209, 5.192, 22.064], [5.307, 2.67, 19.21], [9.202, 1.308, 23.537], [1.706, 4.892, 14.1], [5.542, 5.256, 19.855], [9.744, 8.648, 18.618], [1.248, 10.338, 15.324], [8.658, 5.862, 17.436], [4.682, 6.395, 13.064], [5.043, 8.626, 14.259], [7.884, 3.56, 18.707], [6.224, 8.863, 16.629], [8.923, 8.867, 16.578], [7.456, 0.477, 18.157], [0.726, 8.986, 13.016], [3.879, 6.329, 15.214], [0.675, 10.139, 17.859], [7.646, 7.141, 16.084], [3.118, 9.732, 14.128], [0.537, 2.17, 16.127], [6.35, 2.731, 13.27], [10.388, 8.584, 14.971], [3.077, 9.075, 16.519], [0.13, 0.885, 12.13]]}, "run_times": ["melt and quench of 2 cells with the learned potential PET-MAD, 64 runs (163 atoms): 3,443 to 9,035 s each on 4 vCPUs (AMD EPYC, Intel Xeon).", "r²SCAN relaxation in VASP, 128 runs (163 atoms): 1,469 to 5,126 s each on 16 vCPUs (AMD EPYC, Intel Xeon).", "HSE06 single point in VASP, 4 runs (163 atoms): 1,320 to 2,649 s each on 16 vCPUs (AMD EPYC, Intel Xeon)."]}